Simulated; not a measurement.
{"material": "amorphous SiO₂/largely crystalline HfO₂ with an oxide layer of 50% Sc and 50% Te", "family": "dipole layers between amorphous silica and largely crystalline hafnia", "design": {"dopant": "Sc", "codopant": "Te", "share": 50}, "added_cations_1e14_per_cm2": {"Sc": 3.63, "Te": 3.63}, "method": "Learned potentials made this structure. NEP89 quenched the two films, and PET-MAD relaxed them, and then, with every mass set to 25 u, melted the middle of the stack at 5000 K, held it at 3200 K for 4.5 ps, cooled it to 1400 K in 9 ps and then to 100 K, and relaxed it. r²SCAN at 500 eV (PAW, Γ point, dipole correction) then relaxed it for up to 12 steps, towards 0.12 eV/Å. Atoms tagged 0 stayed where the potentials put them, and those tagged 2 moved as one body. The undoped stacks' and crystalline oxides' values were calculated beforehand in the DFT code, with the same PAW files. A threshold shift is the vacuum step of a blank, which is the same stack with a layer of HfO₂, less this stack's.", "check_against_measurements": "This method missed its check: for six elements, differences between mean shifts were 0.32 V off, where 0.25 was allowed and predicting no change gives 0.44. That supports a large change's direction, and not its size. The other quantities are unchecked. Measured with Sc alone, in other stacks: −0.05 V for a whole film of its oxide, with fixed charge taken out (Adachi et al., ECS Transactions 11(4), 157, 2007). No measured shift was compared for Te.", "limits": "There is no silicon channel, gate metal or fixed charge, and the layer was put at the interface by hand. The potentials have no explicit long-range electrostatics. PET-MAD's energies favour large dipoles more than r²SCAN's do, so it probably exaggerates differences between layers. The slab's free faces can set its gap. The melt's height is fixed by an assumed volume for each oxide, which the added thickness mostly repeats.", "note": "This is one small glass. Its step scatters from glass to glass by 0.6 to 1.2 V, depending on the layer, so only the mean of many is a prediction. A state's shares are as the DFT code divides it among the atoms, and another division would give other shares.", "zero_of_the_shifts": "The blank only adds HfO₂ to HfO₂, which should shift nothing, yet its vacuum step lies 0.26 ± 0.05 V from that of the stack with no layer, for an unknown cause. So the zero of these shifts is unsure by about that much, and those from the blank were mostly more negative than the measured ones.", "threshold_shift_of_all_cells_V": {"mean": -0.511, "standard_error": 0.065, "cells": 126, "mean_from_the_stack_with_no_layer": -0.248}, "r2SCAN": {"vacuum_step_hafnia_less_silica_eV": -0.296, "slab_gap_eV": 3.64, "highest_filled_state_shares": {"O": 0.95, "Si": 0.0, "Hf": 0.04, "Te": 0.0, "Sc": 0.0}, "lowest_empty_state_shares": {"O": 0.47, "Si": 0.02, "Hf": 0.06, "Te": 0.43, "Sc": 0.01}, "threshold_shift_V": -1.331, "largest_force_left_eV_per_angstrom": 0.115, "dopants": {"Sc": {"effective_coordination_number": 4.77, "oxygen_bond_angstrom": 2.073, "share_of_its_oxygens_on_Si": 0.44, "share_of_its_oxygens_on_Hf": 0.5}, "Te": {"effective_coordination_number": 2.95, "oxygen_bond_angstrom": 1.895, "share_of_its_oxygens_on_Si": 0.27, "share_of_its_oxygens_on_Hf": 0.45}}, "Si_O_Si_bridges": 42, "oxygens_on_one_Si": 12, "O_O_bonds": 0}, "structure_from_the_learned_potentials": {"cell_angstrom": [10.5, 10.5, 30.0], "elements": "O O O Si O Si Si Si O O O O O O Si O Si Si O O O O O O Si O Si O O Si Si Si O Si O O O Si Si O O O O O O O O Si O O O Si O Si O O O O O O Si O Si O Si O Si O Si O Si O O O O O O O Hf O O O O O O Hf Hf Hf O Hf O Hf O O Hf O O O O O O O O O O Hf O O Hf O O O O Hf O Hf Hf O O O O Hf O Hf O O Hf O O O Hf Hf O O Hf Hf Hf Hf O Hf Hf O O Hf Te O O Sc Sc Te O Sc O O O O O Sc Te Te O O O O O O", "tags": "1010001111111110011110001100010101011111001110111010111000000010011100001121121121221222111112221212112112221122111122222121122111112122222122211111111111111111111111", "positions_angstrom": [[5.22, 3.769, 14.585], [4.009, 0.845, 6.05], [1.82, 7.142, 12.715], [4.506, 9.771, 6.165], [3.148, 3.468, 6.518], [2.521, 4.906, 7.114], [3.21, 5.001, 10.086], [9.28, 2.943, 9.538], [6.671, 4.427, 12.278], [8.275, 6.191, 14.239], [1.583, 1.656, 12.372], [10.278, 8.695, 12.85], [1.822, 5.449, 10.728], [5.6, 6.599, 14.135], [6.725, 3.738, 10.822], [4.399, 2.02, 8.41], [7.486, 9.611, 6.357], [4.286, 2.16, 10.025], [5.776, 2.614, 18.934], [3.64, 0.908, 10.809], [7.73, 9.409, 12.383], [7.993, 0.663, 6.215], [10.472, 0.589, 6.6], [8.596, 8.468, 5.942], [7.365, 8.724, 10.989], [6.525, 4.947, 9.728], [9.773, 7.464, 6.498], [3.448, 8.718, 5.454], [9.188, 4.302, 8.628], [2.799, 0.602, 12.174], [3.411, 1.947, 7.113], [6.962, 6.761, 15.031], [0.634, 7.739, 5.609], [3.854, 0.523, 15.064], [2.069, 1.305, 7.771], [2.191, 9.622, 12.046], [2.847, 4.846, 13.104], [9.214, 9.906, 12.81], [1.588, 5.551, 12.376], [8.217, 3.168, 10.729], [2.666, 6.396, 6.406], [0.243, 10.16, 8.995], [8.717, 8.67, 10.09], [3.401, 3.444, 10.422], [7.908, 1.036, 16.465], [9.349, 5.873, 6.425], [6.191, 9.578, 10.205], [1.136, 8.408, 12.019], [0.731, 8.079, 10.478], [8.902, 1.745, 8.494], [5.766, 2.474, 10.588], [9.834, 4.478, 7.139], [4.442, 5.851, 10.875], [0.036, 1.905, 11.948], [0.081, 2.627, 10.459], [1.863, 9.152, 7.294], [10.144, 7.732, 8.075], [6.03, 9.548, 5.584], [9.42, 3.087, 6.334], [0.948, 4.583, 7.288], [9.185, 1.55, 6.893], [3.348, 5.159, 8.471], [5.898, 6.349, 10.247], [7.209, 9.273, 7.919], [2.166, 7.961, 6.18], [6.831, 7.189, 11.282], [10.186, 8.673, 9.408], [9.713, 2.62, 13.167], [1.078, 0.036, 7.656], [4.611, 9.432, 7.763], [5.838, 8.989, 8.717], [5.655, 7.423, 9.106], [1.763, 5.956, 16.718], [3.198, 6.107, 18.979], [1.601, 4.386, 24.494], [8.543, 9.765, 18.716], [8.215, 7.732, 20.172], [4.04, 0.877, 24.544], [9.692, 0.872, 19.291], [0.228, 6.116, 19.104], [1.636, 2.639, 22.537], [8.238, 0.854, 20.7], [1.6, 0.886, 24.49], [6.852, 7.88, 24.494], [0.469, 0.894, 20.904], [5.477, 4.38, 23.02], [0.229, 4.383, 23.018], [8.146, 6.129, 24.118], [0.463, 4.259, 20.848], [7.161, 2.679, 20.354], [5.895, 9.749, 18.674], [1.761, 6.151, 20.42], [0.432, 1.692, 16.002], [4.042, 4.379, 24.544], [5.477, 0.878, 23.021], [9.29, 0.882, 24.546], [2.982, 7.891, 20.62], [1.638, 9.631, 22.536], [5.238, 0.09, 15.693], [9.293, 4.381, 24.544], [2.512, 10.122, 15.584], [4.184, 7.6, 17.034], [9.609, 2.634, 22.728], [3.034, 0.88, 20.763], [8.226, 4.612, 20.156], [8.144, 9.629, 24.12], [9.614, 9.634, 22.73], [4.36, 2.629, 22.731], [7.169, 9.586, 20.295], [4.317, 4.616, 17.083], [6.887, 6.132, 22.535], [9.612, 6.131, 22.725], [0.495, 7.986, 20.855], [4.405, 4.382, 19.202], [5.718, 7.988, 20.816], [9.894, 4.22, 19.021], [8.142, 2.631, 24.121], [4.362, 9.628, 22.728], [6.888, 9.625, 22.537], [6.852, 4.383, 24.491], [1.602, 7.88, 24.488], [4.492, 0.9, 19.328], [1.638, 6.128, 22.532], [9.132, 1.745, 15.158], [9.752, 4.69, 17.004], [4.362, 6.129, 22.728], [0.226, 0.884, 23.021], [5.757, 0.828, 20.868], [3.304, 2.544, 18.868], [5.748, 4.342, 20.887], [1.9, 9.633, 20.424], [1.905, 2.609, 20.44], [9.294, 7.879, 24.54], [0.601, 2.521, 18.85], [0.229, 7.88, 23.016], [5.48, 7.878, 23.021], [2.893, 6.128, 24.116], [2.892, 2.63, 24.119], [4.042, 7.878, 24.544], [6.988, 6.176, 20.461], [2.894, 9.627, 24.118], [6.886, 2.629, 22.538], [6.849, 0.88, 24.491], [4.369, 7.826, 19.113], [3.603, 6.099, 16.094], [0.604, 9.806, 18.851], [2.975, 4.348, 20.664], [4.829, 5.092, 13.156], [6.818, 9.886, 16.69], [1.928, 0.975, 16.865], [7.968, 3.45, 14.868], [8.718, 4.558, 13.171], [0.074, 5.131, 12.72], [9.086, 0.044, 14.249], [9.875, 7.586, 17.002], [9.782, 0.474, 11.714], [3.296, 1.911, 15.865], [9.896, 8.083, 19.003], [10.423, 6.148, 15.989], [6.38, 3.747, 16.032], [6.756, 5.605, 16.256], [3.374, 9.708, 18.886], [3.798, 0.674, 13.454], [7.127, 8.178, 15.753], [8.595, 2.558, 18.867], [5.712, 6.126, 18.975]]}, "structure_after_r2SCAN": {"cell_angstrom": [10.5, 10.5, 30.0], "elements": "O O O Si O Si Si Si O O O O O O Si O Si Si O O O O O O Si O Si O O Si Si Si O Si O O O Si Si O O O O O O O O Si O O O Si O Si O O O O O O Si O Si O Si O Si O Si O Si O O O O O O O Hf O O O O O O Hf Hf Hf O Hf O Hf O O Hf O O O O O O O O O O Hf O O Hf O O O O Hf O Hf Hf O O O O Hf O Hf O O Hf O O O Hf Hf O O Hf Hf Hf Hf O Hf Hf O O Hf Te O O Sc Sc Te O Sc O O O O O Sc Te Te O O O O O O", "tags": "1010001111111110011110001100010101011111001110111010111000000010011100001121121121221222111112221212112112221122111122222121122111112122222122211111111111111111111111", "positions_angstrom": [[5.192, 3.83, 14.586], [4.009, 0.845, 6.05], [1.811, 7.195, 12.723], [4.506, 9.771, 6.165], [3.148, 3.468, 6.518], [2.521, 4.906, 7.114], [3.177, 5.024, 10.087], [9.256, 2.947, 9.534], [6.661, 4.476, 12.272], [8.144, 6.332, 14.209], [1.536, 1.723, 12.385], [10.26, 8.755, 12.864], [1.796, 5.509, 10.716], [5.494, 6.694, 14.108], [6.699, 3.756, 10.829], [4.399, 2.02, 8.41], [7.486, 9.611, 6.357], [4.235, 2.184, 10.026], [5.474, 2.862, 18.885], [3.586, 0.94, 10.818], [7.721, 9.445, 12.374], [7.993, 0.663, 6.215], [10.472, 0.589, 6.6], [8.596, 8.468, 5.942], [7.359, 8.739, 10.991], [6.521, 4.963, 9.729], [9.773, 7.464, 6.498], [3.448, 8.718, 5.454], [9.188, 4.302, 8.628], [2.761, 0.676, 12.206], [3.411, 1.947, 7.113], [6.835, 6.894, 15.022], [0.634, 7.739, 5.609], [3.846, 0.655, 15.09], [2.069, 1.305, 7.771], [2.172, 9.685, 12.101], [2.806, 4.883, 13.076], [9.193, 9.964, 12.815], [1.554, 5.61, 12.367], [8.158, 3.128, 10.689], [2.666, 6.396, 6.406], [0.243, 10.16, 8.995], [8.711, 8.667, 10.09], [3.324, 3.458, 10.396], [7.984, 1.162, 16.512], [9.349, 5.873, 6.425], [6.185, 9.588, 10.199], [1.123, 8.467, 12.04], [0.735, 8.123, 10.496], [8.902, 1.745, 8.494], [5.692, 2.526, 10.626], [9.834, 4.478, 7.139], [4.43, 5.85, 10.87], [-0.006, 1.965, 11.946], [0.06, 2.676, 10.455], [1.863, 9.152, 7.294], [10.144, 7.732, 8.075], [6.03, 9.548, 5.584], [9.42, 3.087, 6.334], [0.948, 4.583, 7.288], [9.185, 1.55, 6.893], [3.348, 5.159, 8.471], [5.892, 6.359, 10.256], [7.209, 9.273, 7.919], [2.166, 7.961, 6.18], [6.814, 7.209, 11.292], [10.18, 8.677, 9.413], [9.638, 2.707, 13.121], [1.078, 0.036, 7.656], [4.611, 9.432, 7.763], [5.838, 8.989, 8.717], [5.655, 7.423, 9.106], [1.548, 6.173, 16.736], [2.914, 6.367, 18.951], [1.284, 4.644, 24.441], [8.195, 9.97, 18.618], [7.911, 7.983, 20.138], [3.722, 1.135, 24.491], [9.36, 1.119, 19.179], [-0.066, 6.366, 19.069], [1.319, 2.898, 22.484], [7.932, 1.088, 20.601], [1.282, 1.144, 24.437], [6.535, 8.139, 24.442], [0.14, 1.152, 20.824], [5.16, 4.638, 22.968], [-0.088, 4.641, 22.965], [7.828, 6.387, 24.065], [0.144, 4.5, 20.789], [6.85, 2.937, 20.305], [5.595, 9.98, 18.644], [1.467, 6.407, 20.374], [0.478, 1.95, 15.765], [3.725, 4.637, 24.492], [5.16, 1.136, 22.969], [8.973, 1.14, 24.493], [2.668, 8.163, 20.562], [1.321, 9.889, 22.483], [5.246, 0.235, 15.682], [8.976, 4.639, 24.491], [2.467, 10.284, 15.57], [3.923, 7.838, 16.994], [9.292, 2.892, 22.675], [2.728, 1.134, 20.711], [7.918, 4.877, 20.104], [7.826, 9.887, 24.067], [9.296, 9.892, 22.678], [4.043, 2.887, 22.678], [6.856, 9.824, 20.263], [4.053, 4.865, 17.044], [6.57, 6.39, 22.482], [9.294, 6.39, 22.672], [0.183, 8.249, 20.798], [4.095, 4.637, 19.155], [5.406, 8.242, 20.775], [9.589, 4.468, 18.981], [7.825, 2.889, 24.068], [4.045, 9.886, 22.675], [6.571, 9.884, 22.484], [6.535, 4.641, 24.438], [1.284, 8.138, 24.435], [4.187, 1.153, 19.293], [1.321, 6.386, 22.479], [9.101, 1.858, 15.104], [9.541, 4.953, 16.955], [4.045, 6.387, 22.675], [-0.091, 1.143, 22.968], [5.452, 1.087, 20.82], [2.988, 2.787, 18.812], [5.436, 4.598, 20.829], [1.573, 9.896, 20.367], [1.576, 2.851, 20.379], [8.976, 8.137, 24.488], [0.275, 2.766, 18.773], [-0.088, 8.138, 22.963], [5.163, 8.136, 22.968], [2.576, 6.386, 24.064], [2.575, 2.888, 24.066], [3.725, 8.136, 24.492], [6.681, 6.429, 20.418], [2.576, 9.886, 24.066], [6.568, 2.887, 22.485], [6.532, 1.138, 24.438], [4.072, 8.088, 19.072], [3.362, 6.328, 16.074], [0.273, 10.051, 18.792], [2.656, 4.591, 20.602], [4.785, 5.146, 13.161], [6.799, 10.021, 16.776], [1.818, 1.152, 16.794], [7.916, 3.567, 14.871], [8.66, 4.699, 13.193], [0.028, 5.233, 12.713], [9.057, 0.127, 14.245], [9.682, 7.846, 16.946], [9.756, 0.526, 11.712], [3.318, 2.023, 15.954], [9.598, 8.31, 18.967], [10.255, 6.399, 15.973], [6.347, 3.869, 16.023], [6.659, 5.719, 16.237], [3.057, 9.973, 18.823], [3.766, 0.814, 13.475], [6.99, 8.296, 15.776], [8.268, 2.832, 18.815], [5.419, 6.389, 18.925]]}, "run_times": ["melt and quench of 2 cells with the learned potential PET-MAD, 64 runs (166 atoms): 2,055 to 4,814 s each on 4 vCPUs (AMD EPYC, Intel Xeon).", "r²SCAN relaxation, 128 runs (166 atoms): 116 to 928 s each on 16 vCPUs (AMD EPYC, Intel Xeon).", "HSE06 single point, 4 runs (166 atoms): 445 to 542 s each on 16 vCPUs (AMD EPYC)."]}